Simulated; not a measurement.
{"formula": "Ca2InTaO6", "space_group": "C2/m", "property": "Bader charges", "method": {"name": "r²SCAN, with Bader's analysis of the density", "program": "our DFT code", "known_error": "In our tests on over 100 crystals, our DFT code's and VASP's mean charges of an element differed by 0.01 e in the median, and by about 0.3 e at most, in perchlorates, where our DFT code's match a calculation with all the electrons."}, "notes": ["A Bader charge is not an oxidation state: in a salt it's usually smaller, and in an alloy it also counts how the atoms share the space.", "Our own script averages the atoms' charges, and gives any maximum of the density on a bond between two like atoms of a non-metal or metalloid to those atoms.", "The values leave out spin–orbit coupling.", "The remaining notes are on the crystal's structure and ground state.", "In a wide-gap oxide of Ti, V, Nb, Ta, Mo or W, the gap in r²SCAN is typically 0 to 15% below the measured edge of absorption, by our tests."], "caution": "The crystal's structure or ground state is in some doubt; see the notes after the results.", "values": {"mean_charges_e": {"Ca": 1.62, "In": 1.99, "Ta": 3.01, "O": -1.37}, "mean_basin_volumes_Å3": {"Ca": 12.1, "In": 11.2, "Ta": 8.8, "O": 13.7}}, "structure": {"cell": {"a": 9.694, "b": 5.67, "c": 5.616, "beta": 124.88}, "sites": [["Ca", "4i", 0.2491, 0, 0.7252], ["In", "2a", 0, 0, 0], ["Ta", "2d", 0, 0.5, 0.5], ["O", "4i", 0.2637, 0, 0.1507], ["O", "8j", 0.0631, 0.2573, 0.3244]], "relaxed_in": "r²SCAN", "starting_structure": "a calculated one from the Alexandria database"}, "ground_state": {"method": "r²SCAN", "program": "our DFT code", "energy_above_hull_meV_per_atom": 30, "magnetic_order": "none"}, "notes_on_the_results": {"notes": ["The remaining notes are on the crystal's structure and ground state.", "The crystal lies 30 meV per atom above another structure of this formula, one from the Materials Project in space group P2_1/c."]}, "run_times": {"this_property": ["Our DFT code, r²SCAN single point with Bader charges (10 atoms, 300 k-points): 16 s on 4 vCPUs (AMD EPYC)."]}}